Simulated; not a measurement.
{"formula": "Zn4Se3S", "space_group": "P-43m", "property": "point defect", "of": {"defect": "S on Se's site"}, "method": {"name": "HSE06 supercell at one k-point, with the atoms relaxed from where r²SCAN left them after a search in PBEsol, and corrected for its size, with r²SCAN's changes of energy in a larger supercell of 96 atoms", "program": "VASP 6.6.1, with our DFT code for the band gap and the permittivities, and pydefect 0.10.1 for the correction", "known_error": "This sort of defect wasn't checked systematically, but donors' levels deeper than 0.1 eV were 0.3 eV from measured ones on average, and anion vacancies' 0.5 eV; those tests had no larger supercell and no relaxation in the hybrid."}, "notes": ["An electron that might trap itself beside it wasn't sought. Only the nearest neighbours are listed, so longer bonds may be left out.", "The remaining notes are on the crystal's structure and ground state.", "The gap in r²SCAN is typically 20 to 30% too narrow, by our tests."], "caution": "Some of these results are doubtful; see the notes after them.", "values": {"host_band_gap_eV": 2.58, "stable_charges": [0], "transition_levels": []}, "structure": {"cell": {"a": 5.597}, "sites": [["Zn", "4e", 0.2436, 0.2436, 0.2436], ["Se", "3c", 0, 0.5, 0.5], ["S", "1a", 0, 0, 0]], "relaxed_in": "r²SCAN", "starting_structure": "an ordered model of a disordered alloy, made by putting other elements into a structure from the Materials Project or the Crystallography Open Database and relaxing it with the learned potential PET-OMat"}, "ground_state": {"method": "r²SCAN", "program": "our DFT code", "energy_above_hull_meV_per_atom": 7, "magnetic_order": "none"}, "notes_on_the_results": {"notes": ["Charges from +2 to −2 were calculated, in a supercell of 48 atoms whose images lie 9.7 Å apart. There, at one mean-value k-point, away from Γ, VASP relaxed 19 defect structures with PBEsol, and then, with r²SCAN, the best at each charge that the defect held. A relaxation stops, often at its first step in the second functional, once it is predicted to gain under 4 meV more in the first or 8 meV in the second, and that gain is counted. One that runs out of steps may have up to 50 meV left. The size correction (after Kumagai and Oba) uses a static permittivity of 9.3.", "VASP then relaxed the perfect cell and four of the defect's structures in HSE06, on the same lattice. The perfect cell's atoms hardly moved. The valence-band top is the perfect cell's highest level, moved by r²SCAN's step from its k-point to the true top, and the gap of 2.6 eV is HSE06's by our DFT code.", "With r²SCAN, VASP also relaxed the states that are stable or nearly so in a larger supercell, of 96 atoms whose images lie 13.7 Å apart, and corrected them likewise. That changed their energies by 0.00 eV at 0. HSE06 wasn't run in that cell, and its energies at those charges are given the same changes.", "The defect is neutral at every Fermi level, with no level found in the gap. No positive state was found to be stable in the gap. No negative state was found to be stable in the gap.", "Counting from the valence-band top, the study from r²SCAN's energies, in the same gap, has no level in the gap.", "At a charge of 0, it has 4 Zn at 2.35 Å, where Se had 4 Zn at 2.45 Å.", "The defect's own relaxation in HSE06 gained 0.01 eV at +2, 0.00 eV at 0 and 0.01 eV at −1.", "At a charge of +2 at least one starting structure didn't settle, or rearranged the whole cell, and is left out.", "These further numbers aren't settled. A state at a charge of −2 isn't counted, since in the hybrid even the atoms far from the defect moved a long way. If it is counted, then by HSE06's own states, at +2, 0, −1 and −2, the uncounted state at a charge of −2 misses being stable by 2.09 eV.", "HSE06 often makes so wide a gap too narrow, by a few tenths of an eV or, in the widest, by over 2 eV, so levels may lie further from one edge or both than is given, and one just inside the true gap may be missed."]}, "run_times": {"this_property": ["Our DFT code, r²SCAN single point (8 atoms, 54 k-points): 5 s on 4 vCPUs (AMD EPYC).", "Our DFT code, HSE06 single point (8 atoms, 54 k-points): 9 s on 16 vCPUs (AMD EPYC).", "Our DFT code, r²SCAN single point with band energies (8 atoms, 108 k-points, bands at 4 k-points): 7 s on 4 vCPUs (AMD EPYC).", "Our DFT code, r²SCAN DFPT Γ-point phonons, permittivity and Born charges with their ground state (8 atoms, 5×5×5 k-mesh, 5×5×5 k-mesh for the density and further k-points of its own for the field's response): 20 s on 16 vCPUs (AMD EPYC).", "pydefect, finite-size charge corrections, 22 runs: 2 to 3 s each on 4 vCPUs (AMD EPYC), summing to 46 s.", "Its runs, timed or not, include those on the perfect crystal, and the semilocal search for the defect's structures."]}}